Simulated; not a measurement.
{"formula": "TbZn", "space_group": "Pm-3m", "property": "magnetic ground state among collinear orders", "method": {"name": "r²SCAN", "program": "our DFT code", "known_error": "On metals with no moment on V to Ni or in an f shell in our tests, it told rightly whether a magnet has a net moment or is an antiferromagnet in 4 of 7, gave moments to 7 of 18 that have no magnetic order, and made weak magnets' moments several times too large. Its competing phases and elements may have used one too. Put on one zero, their energies agreed within 0.13 meV per atom in nine of ten, but about one magnetic run in fifty ended in another state."}, "notes": ["The moments are spins alone, and a site's is that within a sphere whose radius is about 0.4 of its atom's shortest bond.", "The polarisation is averaged over about 0.1 eV.", "Tb is calculated as trivalent, with its 4f electrons held in the core, so their moment and levels are left out. Its PAW file is pslibrary's, regenerated with an added f projector that was set by agreement with VASP."], "caution": "Some of these results are doubtful; see the notes after them.", "structure": {"cell": {"a": 3.561}, "sites": [["Tb", "1a", 0, 0, 0], ["Zn", "1b", 0.5, 0.5, 0.5]], "relaxed_in": "r²SCAN", "starting_structure": "a measured one from the Crystallography Open Database"}, "values": {"magnetic_order_without_4f_moments": "ferromagnetic", "kind_of_order_is_decided_in_this_method": false, "net_moment_without_4f_moments_μB_per_formula_unit": 0.26, "magnetisation_without_4f_moments_T": 0.068, "site_moments_without_4f_moments_μB": {"Tb": 0.1, "Zn": 0.03}, "spin_polarisation_at_fermi_level_percent_without_4f_moments": 11, "list_of_orders": [{"order": "parallel spins", "energy_meV_per_magnetic_atom": 0}, {"order": "no moments", "energy_meV_per_magnetic_atom": 2.8}]}, "measured": ["The measured magnetic order is ferromagnetic, by neutron diffraction (Cable et al., Physical Review, 1964). The calculation holds the 4f electrons of Tb in the core, and so leaves out their moments.", "A real order can be non-collinear, or repeat over a longer distance than any of the few arrangements that are calculated."], "ground_state": {"method": "r²SCAN", "program": "our DFT code", "energy_above_hull_meV_per_atom": 0}, "notes_on_the_results": {"notes": ["By their coarse meshes of k-points, the list's energies can be several meV off.", "Its only moments lie outside the 4f shells of Tb. The real crystal's order would be set by the 4f moments, which are left out.", "The magnetic order is undecided, since the lowest states are too close to rank with confidence. The values are for one of them. DFT often gives a metal weak moments, outside its 4f shells, that the real one lacks, so this one's may not be real.", "This is the lowest state found from five collinear starts. The list's distances and energies, per Tb, are from rougher runs with fewer k-points, on the structure relaxed from parallel spins. With the two compared states relaxed and with the full k-points, the best other state lies 2.7 meV per Tb higher."]}}